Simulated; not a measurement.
{"formula": "BaZnOSe", "space_group": "Cmcm", "property": "Seebeck coefficient against doping and temperature", "of": {"carriers": "holes"}, "method": {"name": "Boltzmann equation at a constant relaxation time, on r²SCAN's bands with spin–orbit coupling", "program": "The DFT code and BoltzTraP2 26.3.1", "known_error": "In our only tests with gaps over 1 eV in r²SCAN, on three oxides and TiCoSb, whose gaps reach 2.2 eV, it fell short of all 14 measured coefficients, typically by a third."}, "notes": ["BoltzTraP2 interpolated the bands from 184 k-points that symmetry leaves distinct, and misses further points near the edges by about 1 meV.", "Each mass is that of one parabolic band with as many holes and the same conductivity or Seebeck coefficient.", "The values without an axis are for grains of all orientations side by side.", "While one sign of carrier conducts, the coefficient depends on how the relaxation time changes with energy, and not on its length. The second set of values has scattering in proportion to the density of states, which in doped crystals missed measurements by more, nearly always falling short, and sometimes had the wrong sign.", "The highest power factor is sought among the dopings of 10¹⁷ to 10²¹ per cm³ that give the coefficient the carriers' own sign, and leave the Fermi level within 0.5 eV of the gap.", "Doping only moves the Fermi level in the static crystal's bands, which is crude at 10²¹ per cm³. Phonon drag and polarons are left out, and whether the crystal can be so doped or so heated isn't calculated.", "The remaining notes are on the crystal's structure and ground state.", "The gap of an oxide of Zn, Cd, In or tetravalent Sn in r²SCAN is often half the real one."], "structure": {"cell": {"a": 4.082, "b": 13.255, "c": 6.187}, "sites": [["Ba", "4c", 0, 0.3977, 0.25], ["Zn", "4c", 0, 0.0932, 0.25], ["O", "4a", 0, 0, 0], ["Se", "4c", 0, 0.6934, 0.25]], "relaxed_in": "r²SCAN", "starting_structure": "a calculated one from the Open Quantum Materials Database"}, "values": {"net_doping_per_cm3": [1e+18, 1e+19, 1e+20, 1e+21], "seebeck_coefficient_microvolt_per_K": {"300 K": [469, 275, 112, 31], "600 K": [569, 372, 188, 65], "900 K": [630, 433, 243, 96]}, "seebeck_coefficient_with_scattering_by_density_of_states_microvolt_per_K": {"300 K": [405, 215, 66, 2], "600 K": [503, 307, 128, 12], "900 K": [560, 362, 174, 30]}, "seebeck_coefficient_by_axis_microvolt_per_K": {"a": {"300 K": [468, 275, 116, 41], "600 K": [578, 382, 201, 92], "900 K": [654, 457, 269, 136]}, "b": {"300 K": [475, 281, 117, 26], "600 K": [575, 378, 192, 48], "900 K": [629, 432, 239, 74]}, "c": {"300 K": [468, 274, 109, 29], "600 K": [565, 368, 184, 60], "900 K": [624, 427, 236, 88]}}, "conductivity_over_relaxation_time_1e18_per_ohm_m_s": {"300 K": [0.039, 0.38, 3.4, 23], "600 K": [0.033, 0.33, 3.1, 22], "900 K": [0.029, 0.29, 2.8, 21]}, "conductivity_over_relaxation_time_by_axis_1e18_per_ohm_m_s": {"a": {"300 K": [0.018, 0.18, 1.6, 13], "600 K": [0.016, 0.16, 1.5, 14], "900 K": [0.015, 0.15, 1.5, 14]}, "b": {"300 K": [0.02, 0.2, 1.9, 14], "600 K": [0.018, 0.18, 1.8, 12], "900 K": [0.016, 0.16, 1.6, 11]}, "c": {"300 K": [0.078, 0.77, 6.8, 42], "600 K": [0.066, 0.65, 6.1, 40], "900 K": [0.056, 0.56, 5.3, 38]}}, "fermi_level_below_the_valence_band_top_eV": {"300 K": [-0.08, -0.01, 0.08, 0.32], "600 K": [-0.21, -0.09, 0.05, 0.31], "900 K": [-0.38, -0.2, 0.0, 0.28]}, "conductivity_mass_in_electron_masses": {"300 K": [0.72, 0.73, 0.82, 1.2], "600 K": [0.84, 0.85, 0.91, 1.3], "900 K": [0.97, 0.97, 1.0, 1.4]}, "seebeck_mass_in_electron_masses": {"300 K": [0.83, 0.83, 0.89, 1.0], "600 K": [0.9, 0.9, 0.93, 1.1], "900 K": [0.96, 0.97, 0.99, 1.1]}, "highest_power_factor_over_relaxation_time_1e10_W_per_m_K2_s": {"300 K": 4.4, "600 K": 12, "900 K": 21}, "doping_at_that_power_factor_per_cm3": {"300 K": 7e+19, "600 K": 2e+20, "900 K": 4e+20}, "seebeck_coefficient_at_that_power_factor_microvolt_per_K": {"300 K": 130, "600 K": 139, "900 K": 140}, "gap_of_these_bands_eV": 2.38}, "ground_state": {"method": "r²SCAN", "program": "dft", "energy_above_hull_meV_per_atom": 25, "magnetic_order": "none"}, "notes_on_the_results": {"notes": ["The bands have a gap of 2.38 eV, against a gap of 2.41 eV without spin–orbit coupling.", "Within 0.3 eV of their top, the valence bands have maxima at Γ (one valley)."]}, "run_times": {"this_property": ["r²SCAN+SOC single point with band energies, 3 runs (8 atoms, 72 k-points): from 6 s (bands at 50 k-points) to 15 s (bands at 69 k-points) on 16 vCPUs (AMD EPYC), summing to 30 s.", "r²SCAN+SOC single point with band energies (8 atoms, 72 k-points, bands at 4 k-points): 18 s on 4 vCPUs (Intel Xeon).", "BoltzTraP2, band interpolation and Boltzmann transport (8 atoms, 6 bands, 184 irreducible k-points): 9 s on 4 vCPUs (Intel Xeon).", "BoltzTraP2, band interpolation and search for valleys (8 atoms, 6 bands, 184 irreducible k-points): 7 s on 4 vCPUs (Intel Xeon).", "Together these used 10 vCPU-minutes."]}}